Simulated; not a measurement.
{"formula": "Ba3MoO6", "space_group": "C2/m", "property": "orbital make-up of the electronic states", "method": {"name": "r²SCAN, with Löwdin's projections of the states", "program": "our DFT code", "known_error": "In our tests on 61 crystals, our DFT code and VASP agreed within 0.05 eV on a centre and 1 point on a share nine times in ten, but another choice of orbitals often changes a share by 10 to 60% of itself, and typically moves a centre by 0.1 eV, or by 0.3 for an early metal's d and 0.7 for a metal's p."}, "notes": ["Our DFT code projects the states on free atoms' orbitals, made orthogonal by Löwdin's method, and our own script averages over energy, so counts and shares are approximate.", "A shell's centre is the mean energy of the middle 80% of its filled states, over all its element's atoms, and its marks are the means around their 10% and 90% points. Its count includes its share of the bonds, so a formally empty shell has one too.", "What a shell has below the lowest energy that is counted, as in the 2s bands of N, O and F, is left out, so its count can be short.", "Energies are from the valence-band top, and states are counted down to −12 eV, or −17 for Ba 5p. A shell may have gaps between its marks, so its centre is a mean and needn't be a level. Weight in a distant band can pull a mark far out, and the centre too.", "The shares of the highest filled and the lowest empty state are means over any states that are degenerate with them. Those within 0.3 eV can differ, since a flatter band nearby can outweigh that state.", "The rest of the states lies in shells that aren't named, such as most elements' outer s, or in no orbital, as between the atoms. Most metals' empty p shells aren't projected on, so their neighbours' counts and shares take in part of that weight.", "The empty d shell of Ba is projected on for the shares, and not for the counts.", "The d shell of Ba is wide enough to take in part of the neighbours' states, so its weight in the filled states can be too high.", "These states are calculated without spin–orbit coupling, which would split Ba 5p.", "The remaining notes are on the crystal's structure and ground state.", "The gap in r²SCAN is typically 20 to 30% too narrow, by our tests."], "values": {"filled_shells": {"Ba 5p": {"electrons_per_atom": 5.9, "centre_eV": -10.9, "lower_mark_eV": -11.3, "upper_mark_eV": -9.6}, "Mo 4d": {"electrons_per_atom": 3.4, "centre_eV": -3.87, "lower_mark_eV": -4.3, "upper_mark_eV": -3.6}, "O 2p": {"electrons_per_atom": 5.1, "centre_eV": -1.81, "lower_mark_eV": -4.0, "upper_mark_eV": -0.5}}, "shares_within_0.3_eV_of_the_valence_band_top_percent": {"O 2p": 94, "Ba 5d": 2, "the rest": 3}, "shares_within_0.3_eV_of_the_conduction_band_bottom_percent": {"Mo 4d": 59, "Ba 5d": 20, "O 2p": 16, "the rest": 4}, "shares_of_the_highest_filled_state_percent": {"O 2p": 95, "Ba 5d": 1, "the rest": 4}, "shares_of_the_lowest_empty_state_percent": {"Mo 4d": 59, "Ba 5d": 26, "O 2p": 11, "the rest": 4}}, "structure": {"cell": {"a": 10.503, "b": 6.091, "c": 6.315, "beta": 123.38}, "sites": [["Ba", "2a", 0, 0, 0], ["Ba", "4i", 0.243, 0, 0.7272], ["Mo", "2d", 0, 0.5, 0.5], ["O", "4i", 0.2956, 0, 0.1996], ["O", "8j", 0.0588, 0.2769, 0.3523]], "relaxed_in": "r²SCAN", "starting_structure": "a calculated one from the Alexandria database"}, "ground_state": {"method": "r²SCAN", "program": "our DFT code", "energy_above_hull_meV_per_atom": 26, "magnetic_order": "none"}, "notes_on_the_results": {"notes": ["The highest energy at which Ba 5p holds most of the states is −10.20 eV, and the next band begins 5.65 eV above that."]}, "run_times": {"this_property": ["Our DFT code, r²SCAN single point with density of states, 2 runs (10 atoms, 5×5×5 k-mesh, 11×11×11 k-mesh for the density of states): 18 to 38 s each on 16 vCPUs (Intel Xeon).", "Of these, the runs added for the analysis of the shells used 4.8 vCPU-minutes.", "Of these, the runs added for the analysis of the band edges used 10 vCPU-minutes."]}}